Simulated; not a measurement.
{"formula": "BaZn4Sn12", "space_group": "Im-3", "property": "electric field gradients and quadrupole couplings", "method": {"name": "r²SCAN", "program": "dft", "known_error": "In our tests on 74 crystals, 83 quadrupole couplings of various elements lay typically 10% from the measured ones, and within 25% four times in five, though small ones can be far off."}, "notes": ["The gradients are for atoms at rest. Vzz is the tensor's principal value of largest size. A coupling is the size of eQVzz/h, for the isotope's tabulated quadrupole moment Q (Stone, IAEA, INDC(NDS)-0833, 2021).", "Spin–orbit coupling is left out, which can move the gradients at and beside Sn. In our tests it moved some heavy elements' by next to nothing, and Bi's in Bi₂Se₃ by over half.", "The remaining notes are on the crystal's structure and ground state.", "r²SCAN puts grey tin, the reference for Sn, about 0.1 eV per atom too far below white tin, the metal (against the real difference in Mehl et al., arXiv:2010.07168). So a metal's formation energy can be about 0.1 eV too high for each Sn atom, as our fit to measured intermetallics also finds, with a wide scatter. That changes its energy above the hull only where elemental Sn is a competing phase."], "caution": "Some of these results are doubtful; see the notes after them.", "structure": {"cell": {"a": 9.654}, "sites": [["Ba", "2a", 0, 0, 0], ["Zn", "8c", 0.25, 0.25, 0.25], ["Sn", "24g", 0, 0.1572, 0.3508]], "relaxed_in": "r²SCAN", "starting_structure": "a calculated one from the Alexandria database"}, "values": {"sites": {"Ba": {"Vzz_1e21_V_per_m2": 0.0}, "Zn": {"Vzz_1e21_V_per_m2": 1.88, "asymmetry": 0.0, "Vzz_axis": "along ⟨111⟩", "isotope": "67Zn", "quadrupole_coupling_size_MHz": 5.55, "highest_NQR_line_MHz": 1.66}, "Sn": {"Vzz_1e21_V_per_m2": -10.2, "asymmetry": 0.07}}}, "ground_state": {"method": "r²SCAN", "program": "dft", "energy_above_hull_meV_per_atom": 135, "magnetic_order": "none"}, "notes_on_the_results": {"notes": ["At Zn, a coarser mesh of k-points changes the gradient by 8%.", "Among the atoms of Zn, Vzz lies along 4 different directions.", "At Sn, a coarser mesh of k-points may change the gradient by up to a quarter, or by 0.04 × 10²¹ V/m² where it is small."]}, "run_times": {"this_property": ["r²SCAN single point with electric field gradients (17 atoms, 8×8×8 k-mesh): 17 s on 16 vCPUs (Intel Xeon).", "r²SCAN single point with electric field gradients (17 atoms, 6×6×6 k-mesh): 19 s on 4 vCPUs (Intel Xeon).", "Together these used 5.8 vCPU-minutes."]}}